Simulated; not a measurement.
{"formula": "TlAgMnBr6", "space_group": "P312", "property": "band gap", "method": {"name": "HSE06, without phonons or spin–orbit coupling", "program": "dft", "known_error": "In our tests on 44 magnetic insulators of 3d metals, HSE06 missed the measured gap, mostly an edge of absorption, by 0.7 eV on average, and was usually too wide."}, "notes": ["Whether the gap is direct is judged in the zone of the magnetic cell, which is twice as large as the crystal's primitive cell and folds its bands.", "Spin–orbit coupling, which is left out, may narrow or close this gap.", "In our tests on 202 insulators with thallium, it took 0.15 eV off the gap in the median, and up to 1.0.", "HSE06 can hold up moments and open a false gap in a compound that is really a metal, as many with one d electron or a mixed valence are.", "HSE06 with spin–orbit coupling isn't set up here for magnets.", "The remaining notes are on the crystal's structure and ground state.", "r²SCAN+U+rVV10 can choose the wrong magnetic order, or give one to a crystal that really has none."], "caution": "The crystal's structure or ground state is in some doubt; see the notes after the results.", "structure": {"cell": {"a": 6.817, "c": 6.267}, "sites": [["Tl", "1a", 0, 0, 0], ["Ag", "1d", "1/3", "2/3", 0.5], ["Mn", "1f", "2/3", "1/3", 0.5], ["Br", "6l", 0.3475, 0.0084, 0.7491]], "relaxed_in": "r²SCAN+U+rVV10 (U = 1.7 eV on Mn)", "starting_structure": "a calculated one from the Alexandria database"}, "values": {"band_gap_eV": 0.18, "gap_type": "indirect", "least_direct_gap_eV": 0.46, "band_gap_with_spin_orbit_eV": null, "sizes_of_the_largest_moments_within_atomic_spheres_μB": {"Mn": 4.55}}, "ground_state": {"method": "r²SCAN+U+rVV10", "program": "dft", "energy_above_hull_meV_per_atom": 48, "band_gap_eV": 0.0, "band_gap_with_spin_orbit_eV": 0.0, "magnetic_order": "antiferromagnetic", "kind_of_order_is_decided_in_this_method": false}, "notes_on_the_results": {"notes": ["The remaining notes are on the crystal's structure and ground state.", "The magnetic order is undecided, since the lowest states are too close to rank with confidence.", "The crystal comes out as a metal with its U, which suits insulators: a U favours moments, and an order of charges or orbitals that would open a gap can be missed."]}, "run_times": {"this_property": ["HSE06 single point with band energies, 3 runs (18 atoms, 36 k-points, spin-polarised): from 2.7 min (bands at 6 k-points) to 3.4 min (bands at 5 k-points) on 32 vCPUs (Intel Xeon), summing to 9.2 min.", "PBEsol+U single point, 2 runs (18 atoms, 9 k-points, spin-polarised): 12 to 21 s each on 4 vCPUs (Intel Xeon).", "PBEsol+U search for the lowest filling of the orbitals (18 atoms, 9 k-points, spin-polarised, light settings): 28 s on 4 vCPUs (Intel Xeon).", "Together these used 5.0 vCPU-hours."]}}